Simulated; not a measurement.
{"formula": "C12H8Hg2I4N6", "space_group": "P-1", "property": "surface energy and band edges", "of": {"face": "(1 1 -1)", "termination": "H (out of CH3), with CH2 (out of CH3) at 0.45 Å and 2 C at 0.67 Å beneath it as cut"}, "method": {"name": "r²SCAN+rVV10 on a slab, with HSE06 for the band edges that are marked so", "program": "dft", "known_error": "In our tests on ten faces, ionisation energies were on average 0.4 eV off in HSE06 and 0.8 in r²SCAN, and up to 1.1 and 1.7 too low (MgO), and seven faces' affinities 0.3 and 0.4 eV off on average, and up to 0.9 and 1.2; the surface energy is untested."}, "notes": ["Layers, chains or molecules can stay where they began, with forces under the limit, so the outer atoms' moves are unsure.", "The cut isn't flat, but goes round some atoms.", "The cut breaks 1.9 Hg–I (3.09 Å) bonds per nm², for the two new faces together.", "The slab is bare and stoichiometric. A learned potential (PET-OMat) chose its cut, and r²SCAN+rVV10 relaxed it from the crystal's own positions, with its middle held. A reconstruction may have been missed.", "The remaining notes are on the crystal's structure and ground state.", "Without spin–orbit coupling, a narrow gap in r²SCAN+rVV10 of a compound of Sb, Te, Hg or Tl can be too wide as well as too narrow.", "With spin–orbit coupling a gap in r²SCAN+rVV10 is usually too narrow, so it needn't be nearer the real one than the gap without."], "caution": "Some of these results are doubtful; see the notes after them.", "structure": {"cell": {"a": 7.11, "b": 7.937, "c": 9.643, "alpha": 84.15, "beta": 77.32, "gamma": 67.41}, "sites": [["Hg", "2i", 0.2485, 0.0742, 0.1573], ["C", "2i", 0.0753, 0.6727, 0.2884], ["C", "2i", 0.1194, 0.5097, 0.2236], ["C", "2i", 0.1475, 0.6668, 0.412], ["C", "2i", 0.2608, 0.4987, 0.467], ["C", "2i", 0.2941, 0.3422, 0.3963], ["C", "2i", 0.4039, 0.1599, 0.4523], ["N", "2i", 0.2248, 0.348, 0.2766], ["N", "2i", 0.3614, 0.0205, 0.4183], ["N", "2i", 0.4595, 0.857, 0.466], ["H", "2i", -0.0133, 0.8006, 0.2411], ["H", "2i", 0.0677, 0.5091, 0.1259], ["H", "2i", 0.1167, 0.7907, 0.466], ["H", "2i", 0.3183, 0.4877, 0.564], ["I", "2i", 0.1678, 0.8016, 0.8265], ["I", "2i", 0.4248, 0.253, 0.8876]], "relaxed_in": "r²SCAN+rVV10", "starting_structure": "a measured one from the Crystallography Open Database", "slab": {"atoms": 160, "thickness_A": 23.5, "surface_cell": {"a": 8.38, "b": 13.1, "gamma": 71.9}}}, "values": {"surface_energy_J_per_m2": 0.15, "ionisation_energy_eV": 5.92, "electron_affinity_eV": 4.73, "ionisation_energy_hse06_eV": 6.29, "electron_affinity_hse06_eV": 4.31, "gap_at_face_eV": 1.2, "tensile_surface_stress_averaged_over_directions_N_per_m": 0.1, "outer_atoms_move_out_from_slab_middle_A": {"H": 0.02}}, "ground_state": {"method": "r²SCAN+rVV10", "program": "dft", "energy_above_hull_meV_per_atom": 293, "magnetic_order": "none"}, "notes_on_the_results": {"notes": ["Relaxing moves I atoms by up to 1.3 Å, so the values are of a face that has rearranged, and may no longer end as it was cut.", "The values leave out spin–orbit coupling, which takes the crystal's gap from 1.20 to 1.07 eV, and can move both band edges.", "Another cut of this face gives 0.2 J/m², as the mean of its two sides.", "The remaining notes are on the crystal's structure and ground state.", "Its volume ends 5% smaller than in the measured structure from which it began. The calculation leaves out thermal and zero-point expansion."]}, "run_times": {"this_property": ["The learned potential PET-OMat, first guess at the structure, which DFT may not use (32 atoms): 24 s on 4 vCPUs (AMD EPYC).", "The learned potential PET-OMat, screening and relaxations of candidate slabs, 3 runs (at most 128 atoms): from 5.5 min (1 face) to 28 min (15 faces) on 16 vCPUs (AMD EPYC), summing to 40 min.", "r²SCAN+rVV10 single point, 21 runs: from 7 s (32 atoms, 30 k-points) to 3.9 min (160 atoms, 12 k-points, cell with vacuum) on 16 vCPUs (AMD EPYC), summing to 16 min.", "r²SCAN+rVV10 relaxation in a fixed cell, 10 runs (cell with vacuum): from 47 s (64 atoms, 4 k-points, 9 steps) to 11 min (160 atoms, 6 k-points, 23 steps) on 16 vCPUs (AMD EPYC), summing to 33 min.", "r²SCAN+rVV10 single point with band energies, 7 runs: from 9 s (32 atoms, 18 k-points, bands at 1 k-point) to 6.1 min (160 atoms, 12 k-points, bands at 17 k-points, cell with vacuum) on 16 vCPUs (AMD EPYC), summing to 14 min.", "HSE06 single point with band energies (32 atoms, 36 k-points, bands at 4 k-points): 47 s on 32 vCPUs (AMD EPYC).", "HSE06 single point, 5 runs (cell with vacuum): from 87 s (64 atoms, 4 k-points) to 3.8 min (96 atoms, 4 k-points) on 16 vCPUs (AMD EPYC), summing to 10 min.", "Together these used 30 vCPU-hours.", "These runs were for 5 cuts of its faces together."]}}